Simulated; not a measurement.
{"formula": "Mg3Cu5", "space_group": "Cmmm", "property": "orbital make-up of the electronic states", "method": {"name": "r²SCAN, with Löwdin's projections of the states", "program": "our DFT code", "known_error": "In our tests on 61 crystals, our DFT code and VASP agreed within 0.05 eV on a centre and 1 point on a share nine times in ten, but another choice of orbitals often changes a share by 10 to 60% of itself, and typically moves a centre by 0.1 eV, or by 0.3 for an early metal's d and 0.7 for a metal's p."}, "notes": ["Our DFT code projects the states on free atoms' orbitals, made orthogonal by Löwdin's method, and our own script averages over energy, so counts and shares are approximate.", "A shell's centre is the mean energy of the middle 80% of its filled states, over all its element's atoms, and its marks are the means around their 10% and 90% points. Its count includes its share of the bonds, so a formally empty shell has one too.", "Energies are from the Fermi level, and states are counted down to −12 eV. A shell may have gaps between its marks, so its centre is a mean and needn't be a level. Weight in a distant band can pull a mark far out, and the centre too.", "Densities of states are of both spins, and are converged to about 5%, except beside narrow peaks and in dips. Those at the Fermi level are averaged over about 0.1 eV, so beside a steep edge they take in its tail."], "caution": "Some of these results are doubtful; see the notes after them.", "values": {"filled_shells": {"Cu 3d": {"electrons_per_atom": 9.8, "centre_eV": -3.15, "lower_mark_eV": -4.1, "upper_mark_eV": -2.3}}, "states_at_the_fermi_level_per_eV_per_atom": 0.3, "mean_states_per_eV_per_atom_in_ranges_from_the_fermi_level": {"−1.5 to 0 eV": 0.32, "−0.3 to 0 eV": 0.3, "0 to 0.3 eV": 0.3, "0 to 1.5 eV": 0.26}, "shares_at_the_fermi_level_percent": {"Cu 3d": 15, "the rest": 85}, "states_at_the_fermi_level_per_eV_per_atom_of_its_element": {"Cu 3d": 0.07}}, "structure": {"cell": {"a": 6.908, "b": 8.045, "c": 4.037}, "sites": [["Mg", "2a", 0, 0, 0], ["Mg", "4j", 0, 0.2665, 0.5], ["Cu", "2b", 0.5, 0, 0], ["Cu", "4e", 0.25, 0.25, 0], ["Cu", "4h", 0.246, 0, 0.5]], "relaxed_in": "r²SCAN", "starting_structure": "a calculated one from the Alexandria database"}, "ground_state": {"method": "r²SCAN", "program": "our DFT code", "energy_above_hull_meV_per_atom": 116, "magnetic_order": "none"}, "notes_on_the_results": {"notes": ["Within 1.5 eV of the Fermi level the density of states, per eV and atom and averaged over about 0.1 eV, is highest (0.36) at −0.75 eV. Within 1.5 eV of the Fermi level it is lowest (0.24) at +0.65 eV.", "The rest of the states lies in shells that aren't named, such as most elements' outer s, or in no orbital, as between the atoms. At the Fermi level it is so large that the named shells are a poor description. Most metals' empty p shells aren't projected on, so their neighbours' counts and shares take in part of that weight."]}, "run_times": {"this_property": ["Our DFT code, r²SCAN single point with density of states (8 atoms, 441 k-points, 2,704-point k-mesh for the density of states): 19 s on 16 vCPUs (Intel Xeon)."]}}